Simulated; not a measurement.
{"formula": "Zn2SnSiAs4", "space_group": "I-4", "property": "Seebeck coefficient against doping and temperature", "of": {"carriers": "electrons"}, "method": {"name": "Boltzmann equation at a constant relaxation time, on r²SCAN's bands with spin–orbit coupling", "program": "The DFT code and BoltzTraP2 26.3.1", "known_error": "In our tests on 18 doped crystals with gaps under 1 eV in r²SCAN, it missed 76 measured coefficients by 24 μV/K in the median, and nine in ten by under 100."}, "notes": ["BoltzTraP2 interpolated the bands from 314 k-points that symmetry leaves distinct, and misses further points near the edges by about 1 meV.", "Each mass is that of one parabolic band with as many electrons and the same conductivity or Seebeck coefficient. Those are of the electrons alone, and count the undoped crystal's own among them.", "The values without an axis are for grains of all orientations side by side.", "While one sign of carrier conducts, the coefficient depends on how the relaxation time changes with energy, and not on its length. The second set of values has scattering in proportion to the density of states, which in doped crystals missed measurements by more, nearly always falling short, and sometimes had the wrong sign.", "Doping only moves the Fermi level in the static crystal's bands, which is crude at 10²¹ per cm³. Phonon drag and polarons are left out, and whether the crystal can be so doped or so heated isn't calculated."], "caution": "Some of these results are doubtful; see the notes after them.", "structure": {"cell": {"a": 5.733, "c": 11.356}, "sites": [["Zn", "2a", 0, 0, 0], ["Zn", "2c", 0, 0.5, 0.25], ["Sn", "2b", 0, 0, 0.5], ["Si", "2d", 0, 0.5, 0.75], ["As", "8g", 0.2297, 0.2454, 0.8672]], "relaxed_in": "r²SCAN", "starting_structure": "a calculated one from the Open Quantum Materials Database"}, "values": {"net_doping_per_cm3": [1e+18, 1e+19, 1e+20, 1e+21], "seebeck_coefficient_microvolt_per_K": {"300 K": [-183, -107, -64, null], "600 K": [-354, -213, -128, null], "900 K": [-488, -317, -189, null]}, "seebeck_coefficient_with_scattering_by_density_of_states_microvolt_per_K": {"300 K": [-111, 24, 7, null], "600 K": [-211, -46, 9, null], "900 K": [-305, -123, -6, null]}, "seebeck_coefficient_by_axis_microvolt_per_K": {"a": {"300 K": [-182, -105, -64, null], "600 K": [-353, -212, -129, null], "900 K": [-488, -317, -190, null]}, "c": {"300 K": [-183, -112, -63, null], "600 K": [-357, -215, -126, null], "900 K": [-487, -316, -186, null]}}, "conductivity_over_relaxation_time_1e18_per_ohm_m_s": {"300 K": [0.34, 2.3, 13, null], "600 K": [0.23, 1.9, 12, null], "900 K": [0.15, 1.4, 11, null]}, "conductivity_over_relaxation_time_by_axis_1e18_per_ohm_m_s": {"a": {"300 K": [0.37, 2.5, 14, null], "600 K": [0.25, 2.0, 13, null], "900 K": [0.17, 1.5, 12, null]}, "c": {"300 K": [0.27, 1.9, 11, null], "600 K": [0.19, 1.5, 10, null], "900 K": [0.13, 1.2, 8.8, null]}}, "undoped_seebeck_coefficient_microvolt_per_K": {"600 K": -503, "900 K": -295}, "undoped_seebeck_coefficient_with_scattering_by_density_of_states_microvolt_per_K": {"600 K": -724, "900 K": -477}, "undoped_seebeck_coefficient_by_axis_microvolt_per_K": {"a": {"600 K": -531, "900 K": -322}, "c": {"600 K": -432, "900 K": -228}}, "undoped_conductivity_over_relaxation_time_1e18_per_ohm_m_s": {"600 K": 0.00057, "900 K": 0.021}, "undoped_conductivity_over_relaxation_time_by_axis_1e18_per_ohm_m_s": {"a": {"600 K": 0.00061, "900 K": 0.022}, "c": {"600 K": 0.00048, "900 K": 0.018}}, "undoped_carriers_of_each_sign_per_cm3": {"600 K": 1900000000000000.0, "900 K": 1e+17}, "fermi_level_above_the_conduction_band_bottom_eV": {"300 K": [0.03, 0.15, 0.3, null], "600 K": [-0.04, 0.09, 0.27, null], "900 K": [-0.17, 0.01, 0.22, null]}, "conductivity_mass_in_electron_masses": {"300 K": [0.084, 0.12, 0.21, null], "600 K": [0.12, 0.15, 0.23, null], "900 K": [0.19, 0.2, 0.26, null]}, "seebeck_mass_in_electron_masses": {"300 K": [0.082, 0.18, 0.47, null], "600 K": [0.17, 0.25, 0.53, null], "900 K": [0.34, 0.39, 0.63, null]}, "highest_power_factor_over_relaxation_time_1e10_W_per_m_K2_s": {"300 K": 9.2, "600 K": 35, "900 K": 68}, "doping_at_that_power_factor_per_cm3": {"300 K": 6e+20, "600 K": 7e+20, "900 K": 9e+20}, "seebeck_coefficient_at_that_power_factor_microvolt_per_K": {"300 K": -42, "600 K": -79, "900 K": -107}, "with_a_coefficient_of_at_least_100_microvolt_per_K": {"highest_power_factor_over_relaxation_time_1e10_W_per_m_K2_s": {"300 K": 3.2, "600 K": 27}, "doping_at_that_power_factor_per_cm3": {"300 K": 2e+19, "600 K": 3e+20}, "seebeck_coefficient_at_that_power_factor_microvolt_per_K": {"300 K": -100, "600 K": -100}}, "gap_of_these_bands_eV": 0.88}, "ground_state": {"method": "r²SCAN", "program": "dft", "energy_above_hull_meV_per_atom": 7, "magnetic_order": "none"}, "notes_on_the_results": {"notes": ["The bands have a gap of 0.88 eV, against a gap of 0.98 eV without spin–orbit coupling.", "Within 0.3 eV of their bottom, the conduction bands have minima at Γ (one valley), at the zone-boundary point k = (0.5, 0.5, 0) (2 valleys, 0.15 eV higher) and at the zone-boundary point k = (0, 0, 1) (one valley, 0.29 eV higher). Here k is in the reciprocal axes of the conventional cell. Valleys with a barrier of under 15 meV between them count as one.", "The undoped values hang on the gap, and the coefficient above all on the assumption that electrons and holes have the same relaxation time. At 600 K they hold only for a perfect crystal, since a real one's defects can outnumber so few carriers. At 300 K the gap is too wide for the sums to give them.", "A null Seebeck coefficient at one doping is where the Fermi level would lie over 0.5 eV beyond the gap, which wasn't calculated.", "The highest power factor is sought among the dopings of 10¹⁷ to 10²¹ per cm³ that give the coefficient the carriers' own sign, and leave the Fermi level within 0.5 eV of the gap. At 300, 600 and 900 K it is still rising at one of those limits. At 300 and 600 K its coefficient is under 100 μV/K in size, so the carriers' own conduction of heat would leave a poor thermoelectric.", "The remaining notes are on the crystal's structure and ground state.", "At its size, the gap in r²SCAN is typically 20 to 40% too narrow, by our tests, and can be under half the real one."]}, "run_times": {"this_property": ["r²SCAN+SOC single point with band energies, 4 runs (8 atoms, 5×5×5 k-mesh): from 17 s (bands at 34 k-points) to 54 s (bands at 143 k-points) on 16 vCPUs (AMD EPYC), summing to 2.3 min.", "BoltzTraP2, band interpolation and Boltzmann transport (8 atoms, 14 bands, 314 irreducible k-points): 18 s on 4 vCPUs (AMD EPYC).", "BoltzTraP2, band interpolation and search for valleys (8 atoms, 14 bands, 314 irreducible k-points): 13 s on 4 vCPUs (AMD EPYC).", "Together these used 39 vCPU-minutes."]}}